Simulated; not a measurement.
{"formula": "La3Pd2In3", "space_group": "C2/m", "property": "relaxed structure and formation energy", "method": {"name": "r²SCAN", "program": "dft", "known_error": "On alloys and other crystals with few anions or none in our tests, it missed measured formation enthalpies by 0.05 eV per atom and volumes by 1.5% on average. Its competing phases and elements may have used any of our builds. Put on one zero, their energies agreed within 0.13 meV per atom in nine of ten, but about one magnetic run in fifty ended in another state."}, "notes": ["A learned potential took the relaxation's first steps, and DFT finished it. No distortion of lower symmetry was looked for, except any that an order of spins or orbitals brings, so the crystal may be unstable against one.", "The hull is built from a list of measured and predicted phases of these elements, in the same method. Most of those were relaxed by a learned potential and then loosely by DFT, which in a few left the potential's cell as it was.", "In our tests the cohesive energies of 22 transition metals missed by 0.4 eV per atom on average, and a compound carries its elements' errors in proportion.", "The states at the Fermi level are averaged over about 0.1 eV.", "A label such as La1 counts that element's sites, in the structure's order.", "The formation energy is relative to double hcp La, fcc Pd (ferromagnetic in r²SCAN, unlike the real metal; the moments lower that metal by about 10 meV per Pd atom) and tetragonal In."], "caution": "Some of these results are doubtful; see the notes after them.", "structure": {"cell": {"a": 17.452, "b": 4.69, "c": 5.326, "beta": 101.82}, "sites": [["La", "2a", 0, 0, 0], ["La", "4i", 0.1592, 0, 0.5914], ["Pd", "4i", 0.2232, 0, 0.1289], ["In", "2d", 0, 0.5, 0.5], ["In", "4i", 0.3616, 0, 0.923]], "relaxed_in": "r²SCAN", "before_relaxation": {"source": "a calculated one from the Alexandria database", "space_group": "C2/m", "cell": {"a": 17.46, "b": 4.703, "c": 5.337, "beta": 102.15}, "sites": [["La", "2a", 0, 0, 0], ["La", "4i", 0.1586, 0, 0.5935], ["Pd", "4i", 0.2252, 0, 0.1346], ["In", "2d", 0, 0.5, 0.5], ["In", "4i", 0.3627, 0, 0.9179]]}}, "values": {"formation_energy_eV_per_atom": -0.765, "energy_above_hull_meV_per_atom": 68, "cohesive_energy_eV_per_atom": 4.16, "band_gap_eV": 0.0, "states_at_fermi_level_per_eV_per_atom": 0.59, "unenhanced_sommerfeld_coefficient_mJ_per_K2_per_mol_of_atoms": 1.39, "density_g_per_cm3": 7.58, "volume_Å3_per_atom": 26.67, "magnetic_order": "none", "dimensions_of_bonding": 3, "is_polar": false, "nearest_neighbours_Å": {"Pd–In": 2.76, "La–Pd": 2.85, "La–In": 3.33, "In–In": 3.5}, "neighbours": {"La1": "8 In (4 at 3.33 and 4 at 3.55 Å), 4 La (2 at 3.75 and 2 at 3.86 Å) and 2 Pd at 3.81 Å", "La2": "4 Pd (1 at 2.85, 1 at 2.91 and 2 at 3.27 Å, the nearest two 135° apart), 7 In at 3.56 to 3.61 Å and 2 La at 3.75 and 3.86 Å", "Pd": "3 In (2 at 2.76 and 1 at 2.85 Å), 4 La (1 at 2.85, 1 at 2.91 and 2 at 3.27 Å) and 2 Pd at 2.96 Å", "In1": "4 In (2 at 3.50 and 2 at 3.62 Å) and 8 La (4 at 3.55 and 4 at 3.59 Å) [cuboctahedron]", "In2": "3 Pd (2 at 2.76 and 1 at 2.85 Å), 7 La at 3.33 to 3.61 Å and 2 In at 3.50 and 3.62 Å"}, "lowest_mixture_of_other_formulas": [{"formula": "LaPdIn", "space_group": "P-62m", "share_of_atoms": 0.6, "formation_energy_eV_per_atom": -0.886, "structure_is_from": "OQMD"}, {"formula": "La11Pd4In9", "space_group": "Cmmm", "share_of_atoms": 0.3, "formation_energy_eV_per_atom": -0.775, "structure_is_from": "OQMD"}, {"formula": "La3In5", "space_group": "Cmcm", "share_of_atoms": 0.1, "formation_energy_eV_per_atom": -0.686, "structure_is_by_analogy": true}], "energy_above_that_mixture_meV_per_atom": 68}, "notes_on_the_results": {"notes": ["Another structure of this formula, one from Alexandria in space group P-62m, lies 17 meV per atom below the crystal. That structure has a formation energy of −0.782 eV per atom and 26.6 Å³ per atom, and is listed with 8 atoms in its primitive cell. On its own mesh of k-points, that structure's gap is zero in r²SCAN.", "No lower state came from starting with parallel spins."]}, "run_times": {"relaxation_and_ground_state": ["The learned potential PET-MAD, first guess at the structure, which DFT may not use (8 atoms): 7 s on 4 vCPUs (AMD EPYC).", "r²SCAN single point, 4 runs (8 atoms): from 19 s (160 k-points, light settings) to 38 s (160 k-points, spin-polarised, light settings) on 4 vCPUs (Intel Xeon), summing to 1.9 min.", "r²SCAN single point (8 atoms, 450 k-points): 13 s on 16 vCPUs (Intel Xeon).", "r²SCAN relaxation (8 atoms, 196 k-points, 6 steps): 12 s on 16 vCPUs (Intel Xeon).", "r²SCAN single point with band energies (8 atoms, 240 k-points, bands at 282 k-points): 22 s on 16 vCPUs (Intel Xeon).", "Together these used 21 vCPU-minutes."]}}